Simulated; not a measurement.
{"formula": "Ba3Rh4Zn2", "space_group": "C2/m", "property": "plasma frequency and Fermi velocity", "method": {"name": "r²SCAN", "program": "The DFT code and BoltzTraP2 26.3.1", "known_error": "In our tests on 28 metals, its plasma frequencies missed the measured ones by 13% in the median and were mostly too high, most of all in the magnets Fe and FeSn, at 1.7 and 2.6 times the measured."}, "notes": ["BoltzTraP2 interpolated the bands from 16764 irreducible k-points. The sums over the Fermi surface are at 300 K, without spin–orbit coupling. The plasma frequency is Drude's, unscreened. All electrons are taken to have one mean free path λ, which isn't calculated. Correlations that make electrons heavier are left out."], "structure": {"cell": {"a": 11.365, "b": 4.379, "c": 8.793, "beta": 100.58}, "sites": [["Ba", "2a", 0, 0, 0], ["Ba", "4i", 0.3757, 0, 0.6191], ["Rh", "4i", 0.088, 0, 0.6446], ["Rh", "4i", 0.2433, 0, 0.9242], ["Zn", "4i", 0.3295, 0, 0.218]], "relaxed_in": "r²SCAN", "starting_structure": "a calculated one from the Alexandria database"}, "values": {"plasma_frequency_eV": 2.02, "rms_fermi_velocity_1e5_m_per_s": 3.44, "resistivity_times_mean_free_path_1e-16_ohm_m2": 44.7, "lowest_plasma_frequency_eV": 1.6, "highest_plasma_frequency_eV": 2.54, "resistivity_times_mean_free_path_along_best_axis_1e-16_ohm_m2": 27.5, "resistivity_times_mean_free_path_along_worst_axis_1e-16_ohm_m2": 77.0}, "ground_state": {"method": "r²SCAN", "program": "dft", "energy_above_hull_meV_per_atom": 9, "magnetic_order": "none"}, "notes_on_the_results": {"notes": ["The plasma frequency is 2.54 eV at 16° from the normal to the ab plane, 1.81 along b and 1.60 at 16° from a, with a root mean square of 2.02. On their own k-mesh, these sums have 0.32 states per eV and atom at the Fermi level.", "The resistivity times λ is 27.5 × 10⁻¹⁶ Ω m² at 19° from the normal to the ab plane, 56.2 along b and 77.0 at 19° from a, with a harmonic mean of 44.7."]}, "run_times": {"this_property": ["r²SCAN single point with band energies, 25 runs (9 atoms, 200 k-points): from 11 s (bands at 112 k-points) to 46 s (bands at 1,524 k-points) on 16 vCPUs, summing to 12 min.", "BoltzTraP2, band interpolation and Boltzmann transport, 4 runs (9 atoms, 5 bands): from 2 s (112 irreducible k-points) to 22 s (2,023 irreducible k-points) on 4 vCPUs (AMD EPYC), summing to 31 s.", "BoltzTraP2, band interpolation and Boltzmann transport, 2 runs (9 atoms, 5 bands): 1.7 min (5,521 irreducible k-points) and 21 min (16,764 irreducible k-points) on 32 vCPUs.", "Together these used 15 vCPU-hours."]}}